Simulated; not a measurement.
{"formula": "KSb(PO4)2", "space_group": "R-3", "property": "vacancy", "of": {"defect": "K vacancy", "charge": 0}, "method": {"name": "r²SCAN supercell, relaxed in a fixed cell", "program": "dft", "known_error": "In 25 pure metals the vacancy's energy was 0.3 eV from the measured one on average and up to 1.1 eV off, and five vacancies other than O's in compounds with a gap were 0.2 to 1.1 eV too low; no alloy or metallic compound was checked, and of magnetic compounds only two oxides, whose O vacancies were 0.3 and 0.9 eV too high."}, "notes": ["It is in a supercell of 84 atoms that repeats every 11.2 Å.", "In the compound the chemical potential of K is at most its element's, and wherever it is lower, the vacancy costs less by as much.", "Only the neutral defect was calculated, though in a crystal with a gap a charged one may cost less.", "The values leave out spin–orbit coupling.", "The remaining notes are on the crystal's structure and ground state.", "The gap in r²SCAN is typically 20 to 30% too narrow, by our tests."], "caution": "Some of these results are doubtful; see the notes after them.", "structure": {"cell": {"a": 4.784, "c": 25.423}, "sites": [["K", "3a", 0, 0, 0], ["Sb", "3b", 0, 0, 0.5], ["P", "6c", 0, 0, 0.2355], ["O", "6c", 0, 0, 0.2936], ["O", "18f", 0.017, 0.3787, 0.8792]], "relaxed_in": "r²SCAN", "starting_structure": "a calculated one from the Materials Project"}, "values": {"formation_energy_with_its_atom_put_in_its_element_eV": 6.69, "the_same_with_no_atom_moved_eV": 6.95, "element_as": "bcc K (space group Im-3m)", "change_of_net_moment_muB": 1.0}, "ground_state": {"method": "r²SCAN", "program": "dft", "energy_above_hull_meV_per_atom": 0, "magnetic_order": "none"}, "notes_on_the_results": {"notes": ["Relaxing moves the nearest atoms: 6 O by 0.25 Å outwards.", "The crystal's gap in r²SCAN is 4.08 eV, and the vacancy leaves 1.0 holes in the valence band or near it.", "Many real oxides, nitrides and halides trap a hole on one or two anions beside a cation's vacancy, and a functional without exact exchange tends to spread it. So such a vacancy's empty levels may lie much deeper in the gap, and nothing here shows that it is a shallow acceptor.", "A learned potential (PET-OMat) gave DFT its first guess, and found no other low minimum by pushing the atoms around this vacancy."]}, "run_times": {"this_property": ["The learned potential PET-OMat, relaxations of a supercell with a vacancy (83 atoms, 1 defect position): 1.9 min on 16 vCPUs (AMD EPYC).", "r²SCAN relaxation in a fixed cell, 3 runs (9 k-points): from 17 s (83 atoms, 5 steps) to 29 s (83 atoms, spin-polarised, 4 steps) on 16 vCPUs (AMD EPYC), summing to 66 s.", "r²SCAN single point, 4 runs (83 atoms, spin-polarised): from 13 s (9 k-points) to 28 s (3×3×3 k-mesh) on 16 vCPUs (AMD EPYC), summing to 78 s.", "r²SCAN single point, 2 runs (12 atoms): 5 s (63 k-points) and 7 s (189 k-points) on 4 vCPUs (AMD EPYC).", "Together these used 70 vCPU-minutes.", "Its runs, timed or not, include those on the perfect crystal, but not any shared ones behind its element's energy."]}}